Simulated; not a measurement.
{"formula": "Sr5AuP", "space_group": "P2_1/m", "property": "magnetic ground state among collinear orders", "method": {"name": "r²SCAN", "program": "dft", "known_error": "On metals with no moment on V to Ni or in an f shell in our tests, it told rightly whether a magnet has a net moment or is an antiferromagnet in 4 of 7, gave moments to 7 of 18 that have no magnetic order, and made weak magnets' moments several times too large. Its competing phases and elements may have used any of our builds. Put on one zero, their energies agreed within 0.13 meV per atom in nine of ten, but about one magnetic run in fifty ended in another state."}, "notes": ["The values with spin–orbit coupling rest on a further run, with no atom moved and the spins started along c. All the others leave it out.", "The polarisation is averaged over about 0.1 eV.", "r²SCAN can give a metal moments that are too large, or that the real one lacks, and can choose the wrong order."], "caution": "Some of these results are doubtful; see the notes after them.", "values": {"magnetic_order": "ferromagnetic", "kind_of_order_is_decided_in_this_method": false, "net_moment_μB_per_formula_unit": 0.42, "magnetisation_T": 0.016, "spin_polarisation_at_fermi_level_percent": 12, "with_spin_orbit": {"net_spin_moment_μB_per_formula_unit": 0.36}, "without_it_on_the_same_k_points": {"net_spin_moment_μB_per_formula_unit": 0.41}, "list_of_orders": [{"order": "parallel spins", "energy_meV_per_magnetic_atom": 0}, {"order": "no moments", "energy_meV_per_magnetic_atom": 61}]}, "structure": {"cell": {"a": 8.041, "b": 4.32, "c": 17.075, "beta": 90.91}, "sites": [["Sr", "2e", 0.0625, 0.25, 0.2091], ["Sr", "2e", 0.1314, 0.25, 0.5921], ["Sr", "2e", 0.4008, 0.25, 0.8019], ["Sr", "2e", 0.6244, 0.25, 0.5915], ["Sr", "2e", 0.7858, 0.25, 0.0009], ["Au", "2e", 0.6268, 0.25, 0.3399], ["P", "2e", 0.0835, 0.25, 0.8914]], "relaxed_in": "r²SCAN", "starting_structure": "a calculated one from the Alexandria database"}, "ground_state": {"method": "r²SCAN", "program": "dft", "energy_above_hull_meV_per_atom": 42}, "notes_on_the_results": {"notes": ["By their coarse meshes of k-points, the list's energies can be several meV off.", "The magnetic order is undecided, since no order with opposed spins was tried. The values are for parallel spins. The moment lies between the atoms.", "This is the lowest state found from two collinear starts. The list's distances and energies, per Au, are from rougher runs with fewer k-points, on the structure relaxed from parallel spins. With the two compared states relaxed and with the full k-points, the best other state lies 56 meV per Au higher. Most of the moment lies outside the spheres of the atoms that count as magnetic, so these energies aren't couplings between those atoms' spins."]}}